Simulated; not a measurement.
{"formula": "Ir2GaAl", "space_group": "Fm-3m", "property": "Bader charges", "method": {"name": "r²SCAN, with Bader's analysis of the density", "program": "our DFT code", "known_error": "In our tests on over 100 crystals, our DFT code's and VASP's mean charges of an element differed by 0.01 e in the median, and by about 0.3 e at most, in perchlorates, where our DFT code's match a calculation with all the electrons."}, "notes": ["A Bader charge is not an oxidation state: in a salt it's usually smaller, and in an alloy it also counts how the atoms share the space.", "Our own script averages the atoms' charges, and gives any maximum of the density on a bond between two like atoms of a non-metal or metalloid to those atoms.", "Electrons between the atoms, as in an electride, count as an atom's unless the density has a maximum there.", "The values leave out spin–orbit coupling."], "values": {"mean_charges_e": {"Ir": -1.59, "Ga": 0.9, "Al": 2.27}, "mean_basin_volumes_Å3": {"Ir": 20.3, "Ga": 9.6, "Al": 4.3}}, "structure": {"cell": {"a": 6.017}, "sites": [["Ir", "8c", 0.25, 0.25, 0.25], ["Ga", "4a", 0, 0, 0], ["Al", "4b", 0.5, 0.5, 0.5]], "relaxed_in": "r²SCAN", "starting_structure": "a calculated one from the Materials Project"}, "ground_state": {"method": "r²SCAN", "program": "our DFT code", "energy_above_hull_meV_per_atom": 16, "magnetic_order": "none"}, "run_times": {"this_property": ["Our DFT code, r²SCAN single point with Bader charges (4 atoms, 16×16×16 k-mesh): 9 s on 4 vCPUs (AMD EPYC)."]}}